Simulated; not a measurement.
{"formula": "Ti6Ni7", "space_group": "R-3m", "property": "relaxed structure and formation energy", "method": {"name": "r²SCAN", "program": "dft", "known_error": "On alloys and other crystals with few anions or none in our tests, it missed measured formation enthalpies by 0.05 eV per atom and volumes by 1.5% on average. Its competing phases and elements may have used any of our builds. Put on one zero, their energies agreed within 0.13 meV per atom in nine of ten, but about one magnetic run in fifty ended in another state."}, "notes": ["A learned potential took the relaxation's first steps, and DFT finished it. No distortion of lower symmetry was looked for, except any that an order of spins or orbitals brings, so the crystal may be unstable against one.", "The hull is built from a list of measured and predicted phases of these elements, in the same method. Most of those were relaxed by a learned potential and then loosely by DFT, which in a few left the potential's cell as it was.", "In our tests the cohesive energies of 22 transition metals missed by 0.4 eV per atom on average, and a compound carries its elements' errors in proportion.", "The states at the Fermi level are averaged over about 0.1 eV.", "A label such as Ti1 counts that element's sites, in the structure's order.", "The formation energy is relative to ω-Ti (lower in r²SCAN than its usual form) and ferromagnetic fcc Ni.", "Our list of phases has no other structure of this formula, so none was compared."], "values": {"formation_energy_eV_per_atom": -0.36, "energy_above_hull_meV_per_atom": 50, "cohesive_energy_eV_per_atom": 5.03, "band_gap_eV": 0.0, "states_at_fermi_level_per_eV_per_atom": 0.88, "unenhanced_sommerfeld_coefficient_mJ_per_K2_per_mol_of_atoms": 2.07, "density_g_per_cm3": 6.87, "volume_Å3_per_atom": 12.97, "magnetic_order": "none", "dimensions_of_bonding": 3, "is_polar": false, "nearest_neighbours_Å": {"Ni–Ni": 2.36, "Ti–Ni": 2.57}, "neighbours": {"Ti1": "6 Ni (3 at 2.69 and 3 at 2.71 Å) and 9 Ti (3 at 2.75 and 6 at 3.04 Å)", "Ti2": "12 Ni (3 at 2.57, 3 at 2.75 and 6 at 2.98 Å) and 4 Ti (3 at 2.77 and 1 at 2.82 Å)", "Ti3": "6 Ni at 2.59 Å and 8 Ti (1 at 2.61, 1 at 2.82 and 6 at 3.04 Å)", "Ni1": "6 Ni at 2.41 Å and 6 Ti at 2.75 Å [icosahedron]", "Ni2": "5 Ni (2 at 2.36, 2 at 2.40 and 1 at 2.41 Å) and 7 Ti at 2.57 to 2.98 Å [icosahedron]"}, "lowest_mixture_of_other_formulas": [{"formula": "TiNi", "space_group": "Cmcm", "share_of_atoms": 0.846, "formation_energy_eV_per_atom": -0.4, "structure_is_from": "the Materials Project"}, {"formula": "TiNi3", "space_group": "P6_3/mmc", "share_of_atoms": 0.154, "formation_energy_eV_per_atom": -0.465, "structure_is_from": "the Materials Project"}], "energy_above_that_mixture_meV_per_atom": 50}, "structure": {"cell": {"a": 4.755, "c": 25.832}, "sites": [["Ti", "6c", 0, 0, 0.1664], ["Ti", "6c", 0, 0, 0.3404], ["Ti", "6c", 0, 0, 0.4494], ["Ni", "3a", 0, 0, 0], ["Ni", "18h", 0.1652, 0.8348, 0.9232]], "relaxed_in": "r²SCAN", "before_relaxation": {"source": "a calculated one from the Open Quantum Materials Database", "space_group": "R-3m", "cell": {"a": 4.772, "c": 25.748}, "sites": [["Ti", "6c", 0, 0, 0.166], ["Ti", "6c", 0, 0, 0.3442], ["Ti", "6c", 0, 0, 0.4509], ["Ni", "3a", 0, 0, 0], ["Ni", "18h", 0.1663, 0.8337, 0.9231]]}}, "notes_on_the_results": {"notes": ["The relaxed crystal is itself among the listed phases, one from OQMD.", "No lower state came from starting with parallel or opposed spins. The first, coarse run had moments, which died in the relaxation."]}, "run_times": {"relaxation_and_ground_state": ["The learned potential PET-OMat, first guess at the structure, which DFT may not use (13 atoms): 11 s on 4 vCPUs (Intel Xeon).", "r²SCAN single point, 20 runs: from 7 s (13 atoms, 242 k-points, light settings) to 2.8 min (26 atoms, 128 k-points, spin-polarised, light settings) on 4 vCPUs, summing to 17 min.", "r²SCAN relaxation, 2 runs (13 atoms, 256 k-points, spin-polarised, 6 steps): 72 s to 2.1 min each on 4 vCPUs (Intel Xeon 6975P-C).", "r²SCAN single point with band energies (13 atoms, 256 k-points, bands at 154 k-points): 25 s on 4 vCPUs (Intel Xeon 6975P-C).", "Together these used 82 vCPU-minutes."]}}